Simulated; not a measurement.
{"formula": "Mg2Al2S5", "space_group": "P-3m1", "property": "point defect", "of": {"defect": "interstitial S"}, "method": {"name": "HSE06 supercell at one k-point, with the atoms held where r²SCAN+rVV10 left them after a search in PBEsol, and corrected for its size", "program": "VASP 6.6.1, with our DFT code for the band gap and the permittivities, and pydefect 0.10.1 for the correction"}, "notes": ["Charges from 0 to −2 were calculated, in a supercell of 63 atoms whose images lie 9.7 Å apart. There, at one mean-value k-point, away from Γ, VASP relaxed nine defect structures with PBEsol, and then, with r²SCAN+rVV10, the best at each charge that the defect held. A relaxation stops, often at its first step in the second functional, once it is predicted to gain under 4 meV more in the first or 8 meV in the second, and that gain is counted. One that runs out of steps may have up to 50 meV left. The size correction (after Kumagai and Oba) uses a static permittivity of 6.6 to 9.6 by axis.", "Only its likeliest places were calculated, so a lower one may have been missed. Only the nearest neighbours are listed, so longer bonds may be left out.", "The remaining notes are on the crystal's structure and ground state.", "The gap in r²SCAN+rVV10 is typically 20 to 30% too narrow, by our tests."], "caution": "Some of these results are doubtful; see the notes after them.", "values": {"host_band_gap_eV": 2.94, "stable_charges": [0, -2], "further_charges_may_be_stable": true, "transition_levels": [{"charges": "0/-2", "above_valence_band_eV": 1.68, "below_conduction_band_eV": 1.26}]}, "structure": {"cell": {"a": 3.683, "c": 15.205}, "sites": [["Mg", "2d", "1/3", "2/3", 0.0992], ["Al", "2d", "1/3", "2/3", 0.6692], ["S", "1a", 0, 0, 0], ["S", "2d", "1/3", "2/3", 0.3934], ["S", "2d", "1/3", "2/3", 0.811]], "relaxed_in": "r²SCAN+rVV10", "starting_structure": "a calculated one, made by putting other elements into a structure from the Materials Project or the Crystallography Open Database and relaxing it with the learned potential PET-OMat"}, "ground_state": {"method": "r²SCAN+rVV10", "program": "our DFT code", "energy_above_hull_meV_per_atom": 29, "magnetic_order": "none"}, "notes_on_the_results": {"notes": ["VASP then ran HSE06 on three of the defect's structures and on the perfect cell, with the atoms held. Those are the states that were stable in r²SCAN or might become so, and the hybrid hasn't tested any other charge. The valence-band top is the perfect cell's highest level, moved by r²SCAN's step from its k-point to the true top, and the gap of 2.9 eV is HSE06's by our DFT code.", "As the Fermi level rises through the gap, the defect's charge goes from 0 to −2. (0/−2) lies 1.68 eV above the valence-band top and 1.26 eV below the conduction-band bottom. It takes more than one electron at once (negative U), and there the charge −1 lies 0.73 eV higher. No positive state was found to be stable in the gap.", "Counting from the valence-band top, the study from r²SCAN+rVV10's energies, in the same gap, has (0/−2) at 1.70 eV.", "At a charge of −2, it has 3 Al at 2.30 Å and 3 S at 2.76 Å. At a charge of 0, it has 1 S at 2.07 Å and 1 Al at 2.29 Å, and one S atom has moved 0.7 Å away from it.", "No run was made at a positive charge, since the search stops where PBEsol shows no level of the defect's own for more holes, so such a state isn't ruled out.", "HSE06 often makes so wide a gap too narrow, by a few tenths of an eV or, in the widest, by over 2 eV, so levels may lie further from one edge or both than is given, and one just inside the true gap may be missed."], "on_the_method": {"known_error": "This sort of defect wasn't checked systematically, but donors' levels deeper than 0.1 eV were 0.3 eV from measured ones on average, and anion vacancies' 0.5 eV."}}, "run_times": {"this_property": ["Our DFT code, r²SCAN single point, 2 runs (9 atoms): 6 s (300 k-points) and 8 s (72 k-points) on 4 vCPUs (AMD EPYC).", "Our DFT code, r²SCAN single point with band energies, 2 runs (9 atoms, 72 k-points): 7 s (bands at 26 k-points) and 11 s (bands at 74 k-points) on 4 vCPUs (AMD EPYC).", "Our DFT code, HSE06 single point with band energies (9 atoms, 72 k-points, bands at 1 k-point): 22 s on 16 vCPUs (AMD EPYC).", "Our DFT code, r²SCAN single point with band energies (9 atoms, 144 k-points, bands at 4 k-points): 6 s on 4 vCPUs (Intel Xeon 6975P-C).", "Our DFT code, r²SCAN DFPT Γ-point phonons, permittivity and Born charges with their ground state (9 atoms, 144 k-points, further k-points of its own for the field's response): 74 s on 4 vCPUs (Intel Xeon 6975P-C).", "pydefect, finite-size charge corrections, 8 runs: 2 to 3 s each on 4 vCPUs, summing to 18 s.", "Its runs, timed or not, include those on the perfect crystal, and the semilocal search for the defect's structures."]}}